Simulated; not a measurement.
{"formula": "KTaB2O6", "space_group": "Pmn2_1", "property": "band gap", "method": {"name": "HSE06, without phonons or spin–orbit coupling, but for the values that name the coupling", "program": "dft"}, "notes": ["The change that spin–orbit coupling makes to the gap is from HSE06 made self-consistent with it.", "Coordinates of k are in the reciprocal axes of the conventional cell."], "structure": {"cell": {"a": 7.429, "b": 3.91, "c": 9.285}, "sites": [["K", "2a", 0, 0.0279, 0], ["Ta", "2a", 0, 0.3125, 0.3923], ["B", "4b", 0.1661, 0.5156, 0.6808], ["O", "2a", 0, 0.5433, 0.7513], ["O", "2a", 0, 0.8414, 0.3929], ["O", "4b", 0.1833, 0.3617, 0.5509], ["O", "4b", 0.191, 0.3407, 0.2478]], "relaxed_in": "r²SCAN", "starting_structure": "a calculated one from the Materials Project"}, "values": {"band_gap_eV": 5.29, "gap_type": "indirect", "valence_top_at": "zone-boundary point k = (0, 0.5, 0)", "conduction_bottom_at": "Γ", "least_direct_gap_eV": 5.58, "least_direct_gap_at": "Γ", "band_gap_with_spin_orbit_eV": 5.24, "least_direct_gap_with_spin_orbit_eV": 5.52}, "ground_state": {"method": "r²SCAN", "program": "dft", "energy_above_hull_meV_per_atom": 13, "band_gap_eV": 4.25, "band_gap_with_spin_orbit_eV": 4.18, "magnetic_order": "none"}, "notes_on_the_results": {"on_the_method": {"known_error": "In our tests on 35 oxides of early transition metals to which it gave over 4 eV, HSE06's gap was always wider than the measured one, mostly an edge of absorption, by 1.0 eV on average."}}, "run_times": {"this_property": ["HSE06 single point with band energies, 2 runs (20 atoms): 13 s (20 k-points, bands at 1 k-point) and 43 s (30 k-points, bands at 7 k-points) on 16 vCPUs (Intel Xeon).", "HSE06+SOC single point with band energies (20 atoms, 20 k-points, bands at 1 k-point): 1.7 min on 16 vCPUs (AMD EPYC).", "Together these used 42 vCPU-minutes."]}}